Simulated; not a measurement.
{"series": "Loss of X from Ga(NMe2)X2 as a radical, in the gas", "what_changes": "the ligand X", "about": "These values are gathered from the members' own records, and the series may have further members that aren't given here. A pair of members is compared in the methods that have both. The methods disagree on it if two put it in opposite orders, each by more than any stated margin, and it's otherwise too close to tell if one is within that margin. Signs are counted likewise. A percentage is null where the mean size is within the margin. Agreement between methods doesn't show that they're right.", "quantities": [{"quantity": "the reaction's enthalpy at 298 K, in kJ/mol", "methods_and_checks": ["Single points, in Gaussian bases, on PBE0-D3(BJ) structures, with shared vibrational and spin–orbit terms. CCSD(T) is in a triple-zeta basis, with MP2's correction to quadruple zeta. A member may never have been made. The check that follows covers only the members that are marked as within it. On 36 measured main-group bond enthalpies (nearly all to H, halogens or alkyls, and none of them to Ga or In), ωB97M-V is off by a mean of 10 kJ/mol (3.1%), and passes the marks that were set beforehand."], "members": [{"member": "GaH2(NMe2) (X = H)", "ωB97M-V": 344.7, "PBE0-D3(BJ)": 330.2, "r²SCAN-D4": 333.1, "ωB97M(2)": 345.4, "CCSD(T)": 348.1}, {"member": "GaMe2(NMe2) (X = Me)", "ωB97M-V": 323.8, "PBE0-D3(BJ)": 312.2, "r²SCAN-D4": 296.4, "ωB97M(2)": 326.0, "CCSD(T)": 324.0}, {"member": "GaCl2(NMe2) (X = Cl)", "ωB97M-V": 424.7, "PBE0-D3(BJ)": 418.4, "r²SCAN-D4": 417.8, "ωB97M(2)": 425.3, "CCSD(T)": 423.9}, {"member": "Ga(NH2)2(NMe2) (X = NH2, amido)", "ωB97M-V": 374.1, "PBE0-D3(BJ)": 360.3, "r²SCAN-D4": 347.9, "ωB97M(2)": 378.1, "CCSD(T)": 377.4}, {"member": "Ga(NMe2)(OH)2 (X = OH, hydroxo)", "ωB97M-V": 426.8, "PBE0-D3(BJ)": 413.8, "r²SCAN-D4": 410.8, "ωB97M(2)": 432.7, "CCSD(T)": 435.9}, {"member": "Ga(NMe2)(OiPr)2 (X = OiPr, isopropoxo)", "ωB97M-V": 375.2, "PBE0-D3(BJ)": 356.3, "r²SCAN-D4": 348.8, "ωB97M(2)": 383.4, "CCSD(T)": 390.9}], "agreement": {"margin": 4.0, "all methods": {"on_each_member's_sign": {"agree": 6, "disagree": 0}, "on_each_pair's_order": {"agree": 13, "disagree": 1, "too_close_to_tell": 1}}, "PBE0-D3(BJ) against ωB97M-V": {"on_each_member's_sign": {"agree": 6, "disagree": 0}, "on_each_pair's_order": {"agree": 13, "disagree": 0, "too_close_to_tell": 2}, "mean_difference": -13.0, "mean_absolute_difference_as_percent_of_the_mean_size": 3.4, "mean_absolute_difference_in_changes_between_members_as_percent_of_their_mean_size": 9.6}, "r²SCAN-D4 against ωB97M-V": {"on_each_member's_sign": {"agree": 6, "disagree": 0}, "on_each_pair's_order": {"agree": 13, "disagree": 0, "too_close_to_tell": 2}, "mean_difference": -19.1, "mean_absolute_difference_as_percent_of_the_mean_size": 5.0, "mean_absolute_difference_in_changes_between_members_as_percent_of_their_mean_size": 20.8}, "ωB97M(2) against ωB97M-V": {"on_each_member's_sign": {"agree": 6, "disagree": 0}, "on_each_pair's_order": {"agree": 13, "disagree": 0, "too_close_to_tell": 2}, "mean_difference": 3.6, "mean_absolute_difference_as_percent_of_the_mean_size": 1.0, "mean_absolute_difference_in_changes_between_members_as_percent_of_their_mean_size": 7.3}, "CCSD(T) against ωB97M-V": {"on_each_member's_sign": {"agree": 6, "disagree": 0}, "on_each_pair's_order": {"agree": 13, "disagree": 0, "too_close_to_tell": 2}, "mean_difference": 5.15, "mean_absolute_difference_as_percent_of_the_mean_size": 1.4, "mean_absolute_difference_in_changes_between_members_as_percent_of_their_mean_size": 14.5}}}, {"quantity": "the length of the bond that breaks, in Å", "methods_and_checks": ["Relaxed in PBE0-D3(BJ), in the DFT code. On 33 measured gas-phase bond lengths, PBE0-D3(BJ) is off by a mean of 0.009 Å (0.5%), and passes the marks that were set beforehand."], "members": [{"member": "GaH2(NMe2) (X = H)", "PBE0-D3(BJ)": 1.546}, {"member": "GaMe2(NMe2) (X = Me)", "PBE0-D3(BJ)": 1.957}, {"member": "GaCl2(NMe2) (X = Cl)", "PBE0-D3(BJ)": 2.119}, {"member": "Ga(NH2)2(NMe2) (X = NH2, amido)", "PBE0-D3(BJ)": 1.818}, {"member": "Ga(NMe2)(OH)2 (X = OH, hydroxo)", "PBE0-D3(BJ)": 1.777}, {"member": "Ga(NMe2)(OiPr)2 (X = OiPr, isopropoxo)", "PBE0-D3(BJ)": 1.778}]}]}